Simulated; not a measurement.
{"formula": "Sr2MnTiO6", "space_group": "P4/mmm", "property": "magnetocrystalline anisotropy and orbital moments", "method": {"name": "r²SCAN with spin–orbit coupling, in the projected form, by second variation", "program": "dft", "known_error": "On insulators with first-row d³ or high-spin d⁵ ions in our tests, it missed the measured anisotropy by up to 0.35 meV per magnetic atom. On eight of those in the DFT code, second variation missed by up to 0.13 meV, which was half of that crystal's measured value, and gave the wrong sign for one with a tiny anisotropy. r²SCAN has no unique form for spins that can tilt. On 60 random magnets with small cells, in the DFT code but with older PAW data and coarser k-meshes, the spin–orbit part in its multicollinear form, which we trust less, differed from the projected form's by a median of 21%, and had the other sign for 6. In the projected form, second variation came within 10% of self-consistent runs for 56 of the 58 of those that had both."}, "notes": ["Spin–orbit coupling is added to the collinear state by second variation. In r²SCAN the spin moments within atomic spheres are Mn ±2.42 μB. This calculation leaves out the U, so its moments and gap differ from the ground state's. Without spin–orbit coupling, and on a rough k-mesh, the gap is about 1.4 eV.", "The anisotropy is for 0 K, and includes the dipolar energy. We haven't tested the orbital moments against measurements.", "The remaining notes are on the crystal's structure and ground state.", "In our tests on oxides, the gap in r²SCAN with a U missed measured ones by 0.5 eV on average, and was about as often too wide as too narrow.", "r²SCAN+U can choose the wrong magnetic order, or give one to a crystal that really has none."], "caution": "Some of these results are doubtful; see the notes after them.", "structure": {"cell": {"a": 5.441, "c": 3.863}, "sites": [["Sr", "2e", 0, 0.5, 0.5], ["Mn", "1a", 0, 0, 0], ["Ti", "1c", 0.5, 0.5, 0], ["O", "1b", 0, 0, 0.5], ["O", "1d", 0.5, 0.5, 0.5], ["O", "4j", 0.2461, 0.2461, 0]], "relaxed_in": "r²SCAN+U (U = 1.7 eV on Mn and 1.4 eV on Ti)", "starting_structure": "a calculated one from the Materials Project"}, "values": {"anisotropy_constant_MJ_per_m3": -0.016, "anisotropy_energy_meV_per_magnetic_atom": -0.011, "easy_plane_at_right_angles_to": "c", "direction_is_clear_of_the_known_error": false, "orbital_moments_μB": {"spins along c": {"Mn": -0.014}, "spins along a": {"Mn": -0.015}}}, "ground_state": {"method": "r²SCAN+U", "program": "dft", "energy_above_hull_meV_per_atom": 10, "magnetic_order": "antiferromagnetic"}, "notes_on_the_results": {"notes": ["In the calculated order, spins are opposed in all of the Mn–Mn pairs at 3.86 Å and in all at 5.44 Å. The real crystal's pattern can be another.", "The spins come out lying in the plane at right angles to c. Along c they cost 0.0112 meV per magnetic atom more, so K = −0.0156 MJ/m³, to within about 0.0012 from the k-points and their smearing. K is less than semilocal functionals usually miss by in an insulator, so which direction is easier isn't settled.", "In meV per magnetic atom, the energy along a less that along c is made of +0.0050 from spin–orbit coupling in second variation and −0.0161 from the dipolar fields between the atoms (without a sample's shape). Half the change in each element's spin–orbit energy is Sr +0.0007, Mn +0.0010, Ti +0.0015, O +0.0011. That splits what two elements cause together equally between them, and would add up to the first part if second order were exact.", "Orbital moments are means over a site's atoms, projected on orthogonalised (Löwdin) atomic orbitals, in second variation, and positive where parallel to the atom's spin.", "The dipolar part is summed over the spin density of the run without spin–orbit coupling. It leaves out each atom's field on itself, taking an atom to be all the points that lie nearest to it. With touching spheres as the atoms, it would be −0.0146 meV per magnetic atom, in place of −0.0161.", "In its projected form, r²SCAN sees the spin density only along the direction that is being tested, so a tilt of the spins away from that direction has no exchange field.", "The finest k-mesh has 360 points, with a smearing of 0.05 eV. The directions are compared by their free energies at that smearing. The PAW data and the cutoff, of 594 eV, are the defaults of the DFT code.", "The remaining notes are on the crystal's structure and ground state.", "The crystal lies 10 meV per atom above another structure of this formula, one from the Materials Project in space group Fm-3m."]}, "run_times": {"this_property": ["r²SCAN single point (20 atoms, 45 k-points, spin-polarised): 21 s on 4 vCPUs (Intel Xeon).", "NumPy and SciPy, dipolar sum over the spin density: 22 s on 4 vCPUs (Intel Xeon).", "r²SCAN single point with force-theorem magnetic anisotropy, continued from the converged state (20 atoms, 45 k-points, 360-point k-mesh for the non-self-consistent bands, spin-polarised): 2.7 min on 4 vCPUs (Intel Xeon).", "Together these used 14 vCPU-minutes."]}}